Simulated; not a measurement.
{"formula": "PbMoO4", "space_group": "I4_1/a", "property": "Seebeck coefficient against doping and temperature", "of": {"carriers": "electrons"}, "method": {"name": "Boltzmann equation at a constant relaxation time, on r²SCAN's bands with spin–orbit coupling", "program": "The DFT code and BoltzTraP2 26.3.1", "known_error": "In our only tests with gaps over 1 eV in r²SCAN, on three oxides and TiCoSb, whose gaps reach 2.2 eV, it fell short of all 14 measured coefficients, typically by a third."}, "notes": ["BoltzTraP2 interpolated the bands from 412 k-points that symmetry leaves distinct, and misses further points near the edges by about 1 meV.", "Each mass is that of one parabolic band with as many electrons and the same conductivity or Seebeck coefficient.", "While one sign of carrier conducts, the coefficient depends on how the relaxation time changes with energy, and not on its length. The second set of values has scattering in proportion to the density of states, which in doped crystals missed measurements by more, nearly always falling short, and sometimes had the wrong sign.", "The highest power factor is sought among the dopings of 10¹⁷ to 10²¹ per cm³ that give the coefficient the carriers' own sign, and leave the Fermi level within 0.5 eV of the gap.", "Doping only moves the Fermi level in the static crystal's bands, which is crude at 10²¹ per cm³. Phonon drag and polarons are left out, and whether the crystal can be so doped or so heated isn't calculated.", "The remaining notes are on the crystal's structure and ground state.", "The gap in r²SCAN is typically 20 to 30% too narrow, by our tests.", "With spin–orbit coupling a gap in r²SCAN is usually too narrow, so it needn't be nearer the real one than the gap without."], "caution": "Some of these results are doubtful; see the notes after them.", "values": {"net_doping_per_cm3": [1e+18, 1e+19, 1e+20, 1e+21], "seebeck_coefficient_microvolt_per_K": {"300 K": [-661, -463, -265, -80], "600 K": [-721, -522, -324, -128], "900 K": [-752, -553, -355, -156]}, "seebeck_coefficient_with_scattering_by_density_of_states_microvolt_per_K": {"300 K": [-642, -444, -249, -69], "600 K": [-703, -505, -306, -109], "900 K": [-732, -533, -335, -134]}, "seebeck_coefficient_by_axis_microvolt_per_K": {"a": {"300 K": [-662, -463, -266, -80], "600 K": [-720, -522, -323, -127], "900 K": [-750, -551, -353, -153]}, "c": {"300 K": [-650, -452, -257, -88], "600 K": [-743, -545, -349, -172], "900 K": [-811, -613, -416, -230]}}, "conductivity_over_relaxation_time_1e18_per_ohm_m_s": {"300 K": [0.024, 0.24, 2.4, 22], "600 K": [0.022, 0.21, 2.1, 20], "900 K": [0.019, 0.19, 1.9, 17]}, "conductivity_over_relaxation_time_by_axis_1e18_per_ohm_m_s": {"a": {"300 K": [0.035, 0.35, 3.5, 32], "600 K": [0.031, 0.31, 3.1, 29], "900 K": [0.027, 0.27, 2.7, 25]}, "c": {"300 K": [0.0017, 0.017, 0.17, 1.5], "600 K": [0.0016, 0.016, 0.16, 1.6], "900 K": [0.0017, 0.017, 0.17, 1.8]}}, "fermi_level_above_the_conduction_band_bottom_eV": {"300 K": [-0.14, -0.08, -0.02, 0.08], "600 K": [-0.33, -0.21, -0.09, 0.07], "900 K": [-0.53, -0.35, -0.17, 0.04]}, "conductivity_mass_in_electron_masses": {"300 K": [1.2, 1.2, 1.2, 1.3], "600 K": [1.3, 1.3, 1.3, 1.4], "900 K": [1.5, 1.5, 1.5, 1.7]}, "seebeck_mass_in_electron_masses": {"300 K": [3.7, 3.7, 3.6, 2.8], "600 K": [2.9, 2.9, 2.9, 2.5], "900 K": [2.5, 2.5, 2.4, 2.2]}, "highest_power_factor_over_relaxation_time_1e10_W_per_m_K2_s": {"300 K": 21, "600 K": 36, "900 K": 43}, "doping_at_that_power_factor_per_cm3": {"300 K": 3e+20, "600 K": 5e+20, "900 K": 7e+20}, "seebeck_coefficient_at_that_power_factor_microvolt_per_K": {"300 K": -172, "600 K": -180, "900 K": -186}, "gap_of_these_bands_eV": 2.86}, "structure": {"origin_choice": 2, "cell": {"a": 5.455, "c": 12.065}, "sites": [["Pb", "4a", 0, 0.25, 0.125], ["Mo", "4b", 0, 0.25, 0.625], ["O", "16f", 0.1385, 0.0166, 0.7063]], "relaxed_in": "r²SCAN", "starting_structure": "a measured one from the Crystallography Open Database"}, "ground_state": {"method": "r²SCAN", "program": "dft", "energy_above_hull_meV_per_atom": 0, "magnetic_order": "none"}, "notes_on_the_results": {"notes": ["The bands have a gap of 2.86 eV, against a gap of 2.99 eV without spin–orbit coupling.", "Within 0.3 eV of their bottom, the conduction bands have minima at a point near k = (0.47, 0.03, 0) (4 valleys). Here k is in the reciprocal axes of the conventional cell. Valleys with a barrier of under 15 meV between them count as one.", "The values without an axis are for grains of all orientations side by side. It can conduct under 5% as well along c as it does at best, so the coefficient there is of little use.", "The remaining notes are on the crystal's structure and ground state.", "Learned potentials relaxed some other structures of this formula and put them higher, and DFT didn't calculate them, so one may still be lower."]}, "run_times": {"this_property": ["r²SCAN+SOC single point with band energies, 3 runs (12 atoms, 75 k-points): from 7 s (bands at 34 k-points) to 48 s (bands at 250 k-points) on 16 vCPUs (Intel Xeon), summing to 80 s.", "BoltzTraP2, band interpolation and Boltzmann transport (12 atoms, 9 bands, 412 irreducible k-points): 5 s on 4 vCPUs (Intel Xeon).", "BoltzTraP2, band interpolation and search for valleys (12 atoms, 9 bands, 412 irreducible k-points): 2 s on 4 vCPUs (Intel Xeon).", "Together these used 22 vCPU-minutes."]}}